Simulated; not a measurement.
{"formula": "Ca2Pd4GaGe3", "space_group": "P-4m2", "property": "Bader charges", "method": {"name": "r²SCAN, with Bader's analysis of the density", "program": "our DFT code", "known_error": "In our tests on over 100 crystals, our DFT code's and VASP's mean charges of an element differed by 0.01 e in the median, and by about 0.3 e at most, in perchlorates, where our DFT code's match a calculation with all the electrons."}, "notes": ["Sites are numbered by element in the order of the structure's list, and are given only where an element's atoms differ by 0.05 e or more.", "A Bader charge is not an oxidation state: in a salt it's usually smaller, and in an alloy it also counts how the atoms share the space.", "Our own script averages the atoms' charges, and gives any maximum of the density on a bond between two like atoms of a non-metal or metalloid to those atoms.", "Electrons between the atoms, as in an electride, count as an atom's unless the density has a maximum there."], "values": {"mean_charges_e": {"Ca": 1.44, "Pd": -0.77, "Ga": 0.3, "Ge": -0.03}, "charges_of_unlike_sites_e": {"Pd1": -0.58, "Pd2": -0.58, "Pd3": -0.97}, "mean_basin_volumes_Å3": {"Ca": 13.9, "Pd": 21.6, "Ga": 16.3, "Ge": 18.8}}, "structure": {"cell": {"a": 4.252, "c": 10.349}, "sites": [["Ca", "2g", 0, 0.5, 0.2509], ["Pd", "1a", 0, 0, 0], ["Pd", "1b", 0.5, 0.5, 0], ["Pd", "2g", 0, 0.5, 0.6336], ["Ga", "1c", 0.5, 0.5, 0.5], ["Ge", "1d", 0, 0, 0.5], ["Ge", "2g", 0, 0.5, 0.8711]], "relaxed_in": "r²SCAN", "starting_structure": "a calculated one from the Alexandria database"}, "ground_state": {"method": "r²SCAN", "program": "our DFT code", "energy_above_hull_meV_per_atom": 29, "magnetic_order": "none"}, "run_times": {"this_property": ["Our DFT code, r²SCAN single point with Bader charges (10 atoms, 486 k-points): 65 s on 4 vCPUs (Intel Xeon)."]}}